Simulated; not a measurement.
{"formula": "BaAgSi", "space_group": "Immm", "property": "plasma frequency and Fermi velocity", "method": {"name": "r²SCAN", "program": "The DFT code and BoltzTraP2 26.3.1", "known_error": "In our tests on 28 metals, its plasma frequencies missed the measured ones by 13% in the median and were mostly too high, most of all in the magnets Fe and FeSn, at 1.7 and 2.6 times the measured."}, "notes": ["BoltzTraP2 interpolated the bands from 4017 irreducible k-points. The sums over the Fermi surface are at 300 K, without spin–orbit coupling. The plasma frequency is Drude's, unscreened. All electrons are taken to have one mean free path λ, which isn't calculated. Correlations that make electrons heavier are left out."], "values": {"plasma_frequency_eV": 3.07, "rms_fermi_velocity_1e5_m_per_s": 4.22, "resistivity_times_mean_free_path_1e-16_ohm_m2": 26.8, "lowest_plasma_frequency_eV": 1.41, "highest_plasma_frequency_eV": 3.7, "resistivity_times_mean_free_path_along_best_axis_1e-16_ohm_m2": 18.6, "resistivity_times_mean_free_path_along_worst_axis_1e-16_ohm_m2": 76.5}, "structure": {"cell": {"a": 4.534, "b": 7.687, "c": 9.675}, "sites": [["Ba", "4i", 0, 0, 0.2635], ["Ag", "4g", 0, 0.3055, 0], ["Si", "4h", 0, 0.3488, 0.5]], "relaxed_in": "r²SCAN", "starting_structure": "a calculated one from the Alexandria database"}, "ground_state": {"method": "r²SCAN", "program": "dft", "energy_above_hull_meV_per_atom": 68, "magnetic_order": "none"}, "notes_on_the_results": {"notes": ["The plasma frequency is 3.70 eV along b, 3.55 along a and 1.41 along c, with a root mean square of 3.07. On their own k-mesh, these sums have 0.57 states per eV and atom at the Fermi level.", "The resistivity times λ is 18.6 × 10⁻¹⁶ Ω m² along b, 22.2 along a and 76.5 along c, with a harmonic mean of 26.8."]}, "run_times": {"this_property": ["r²SCAN single point with band energies (6 atoms, 288 k-points, bands at 78 k-points): 23 s on 4 vCPUs (Intel Xeon).", "r²SCAN single point with band energies, 9 runs (6 atoms, 288 k-points): from 5 s (bands at 200 k-points) to 31 s (bands at 2,008 k-points) on 16 vCPUs, summing to 2.4 min.", "BoltzTraP2, band interpolation and Boltzmann transport, 4 runs (6 atoms, 3 bands): from 3 s (78 irreducible k-points) to 9 s (1,408 irreducible k-points) on 4 vCPUs (AMD EPYC), summing to 20 s.", "BoltzTraP2, band interpolation and Boltzmann transport (6 atoms, 3 bands, 4,017 irreducible k-points): 69 s on 32 vCPUs (AMD EPYC).", "Together these used 78 vCPU-minutes."]}}